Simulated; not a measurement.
{"formula": "La4Ru2Ag", "space_group": "P1", "property": "plasma frequency and Fermi velocity", "method": {"name": "r²SCAN", "program": "The DFT code and BoltzTraP2 26.3.1", "known_error": "In our tests on 28 metals, its plasma frequencies missed the measured ones by 13% in the median and were mostly too high, most of all in the magnets Fe and FeSn, at 1.7 and 2.6 times the measured."}, "notes": ["BoltzTraP2 interpolated the bands from 6511 irreducible k-points. The sums over the Fermi surface are at 300 K, without spin–orbit coupling. The plasma frequency is Drude's, unscreened. All electrons are taken to have one mean free path λ, which isn't calculated. Correlations that make electrons heavier are left out."], "structure": {"cell": {"a": 7.43, "b": 7.572, "c": 7.649, "alpha": 69.85, "beta": 84.9, "gamma": 76.87}, "sites": [["La", "1a", 0, 0, 0], ["La", "1a", 0.011, 0.4716, 0.0507], ["La", "1a", 0.3932, 0.6392, 0.6981], ["La", "1a", 0.4061, 0.1715, 0.5795], ["La", "1a", 0.5011, 0.1663, 0.0447], ["La", "1a", 0.5415, 0.641, 0.1588], ["La", "1a", 0.8414, 0.8031, 0.5696], ["La", "1a", 0.8646, 0.2898, 0.5558], ["Ru", "1a", 0.1494, 0.3592, 0.7527], ["Ru", "1a", 0.6974, 0.8724, 0.854], ["Ru", "1a", 0.6915, 0.4666, 0.8552], ["Ru", "1a", 0.7788, 0.2411, 0.2755], ["Ag", "1a", 0.1584, 0.604, 0.3626], ["Ag", "1a", 0.1773, 0.0034, 0.3561]], "relaxed_in": "r²SCAN", "starting_structure": "a calculated one from the Alexandria database"}, "values": {"plasma_frequency_eV": 1.36, "rms_fermi_velocity_1e5_m_per_s": 1.62, "resistivity_times_mean_free_path_1e-16_ohm_m2": 46.4, "lowest_plasma_frequency_eV": 1.29, "highest_plasma_frequency_eV": 1.43, "resistivity_times_mean_free_path_along_best_axis_1e-16_ohm_m2": 41.6, "resistivity_times_mean_free_path_along_worst_axis_1e-16_ohm_m2": 51.8}, "ground_state": {"method": "r²SCAN", "program": "dft", "energy_above_hull_meV_per_atom": 61, "magnetic_order": "none"}, "notes_on_the_results": {"notes": ["The plasma frequency is 1.43 eV at 9° from [110], 1.37 at 8° from [1−1−1] and 1.29 at 8° from [1−11], with a root mean square of 1.36. On their own k-mesh, these sums have 0.76 states per eV and atom at the Fermi level.", "The resistivity times λ is 41.6 × 10⁻¹⁶ Ω m² at 15° from [110], 46.9 at 24° from [1−1−1] and 51.8 at 24° from [1−11], with a harmonic mean of 46.4."]}, "run_times": {"this_property": ["r²SCAN single point with band energies, 15 runs (14 atoms, 140 k-points): from 63 s (bands at 110 k-points) to 6.2 min (bands at 320 k-points) on 16 vCPUs, summing to 50 min.", "BoltzTraP2, band interpolation and Boltzmann transport, 4 runs (14 atoms, 7 bands): from 2 s (110 irreducible k-points) to 21 s (2,251 irreducible k-points) on 4 vCPUs (AMD EPYC), summing to 28 s.", "BoltzTraP2, band interpolation and Boltzmann transport (14 atoms, 7 bands, 6,511 irreducible k-points): 79 s on 32 vCPUs (AMD EPYC).", "Together these used 14 vCPU-hours."]}}